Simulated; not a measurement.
{"material": "Ni(111) on KCl(110) (rock salt structure)", "family": "metal films on oxides and halides", "design": {"metal": "Ni(111)", "substrate": "KCl(110)"}, "interface": "Ni(111) on KCl(110) (rock salt structure)", "metal_structure": "fcc", "model": "A clean film on a clean face, at 0 K. It is strained to a common cell with at least six of its atoms to a layer, and never to a smaller one or a multiple of that, even where the two lattices match, so it usually meets the face at many different sites. The work of adhesion is the work to part them, or twice the metal's surface energy if that is less. The contact angle follows from it by the Young–Dupré equation.", "method": "r²SCAN+rVV10 with PAW at 450 eV, in the DFT code. The learned potential PET-MAD searched for the face's reconstruction and the film's placing, and DFT relaxed the lowest that it found, with the ceramic's lower half held and the film's outer layers rigid. There is no dipole correction. Each material's crystal and surface energy, and an insulator's band edges, were calculated once beforehand, and aren't among this design's timed runs.", "check_against_measurements": {"summary": "The work of adhesion was compared with published wetting, mostly read at second hand (Harding 1970, Ogino 1973, Li 1992, Gladkikh 2015, and others). Nearly all is of liquid drops, whose works were divided by 0.78, the median ratio of the liquids' measured tensions to the calculated surface energies. On 46 pairs, changes were 0.73 J/m² off, against 0.84 for predicting none, but changes of substrate alone were no better than predicting none, and Fe, Co and Ni on silica came out about 1 J/m² too low. So the least change is supported only for a change of metal. A single contact angle, fitted to all pairs, does better, at 0.60. Pairs that reacted in the laboratory were left out, though some are allowed here, such as Ti on MgO. The angle was not scored, and the height and the barrier are unchecked. Three pairs that were found later, on Y₂O₃ and BaTiO₃, were missed by 0.4 to 0.6 J/m², and leave those figures nearly as they are. Only 16 of the listed crystals were compared, so the rest are unchecked, as are films of Sb, Bi and compounds.", "properties": {"work of adhesion": {"bar": "missed, with an error in a change of 0.73 J/m² where at most 0.45 was allowed, and 73% of signs right where 80% were needed", "least_change_taken_as_resolved": "0.8 J/m²"}}, "failed": {"a work of adhesion's change between two substrates": "an error in a change of 0.68 J/m², against a bar of 0.45 and 0.60 for predicting no change"}}, "warnings": ["The pair was screened for reactions by a potential with no spin, which can miss this metal's."], "work_of_adhesion_J_per_m2": 0.54, "work_to_part_J_per_m2": 0.54, "work_to_part_before_sides_relax_J_per_m2": 0.63, "work_to_part_by_PET_MAD_J_per_m2": 0.37, "given_back_as_sides_relax_J_per_m2": {"film": 0.07, "ceramic": 0.03}, "contact_angle_degrees": 141, "metal_surface_energy_J_per_m2": 2.47, "ceramic_surface_energy_mean_of_both_faces_J_per_m2": 0.36, "first_layer_above_highest_ceramic_atom_angstrom": 2.52, "first_layer_to_nearest_ceramic_atom": {"Ni–K": {"least_angstrom": 3.11, "mean_angstrom": 3.67, "film_atoms": 21, "film_atoms_near_the_least": 10, "near_means_within_angstrom": 0.35}, "Ni–Cl": {"least_angstrom": 2.43, "mean_angstrom": 3.31, "film_atoms": 21, "film_atoms_near_the_least": 4, "near_means_within_angstrom": 0.35}}, "in_the_top_angstrom_of_a_cell_of_the_bare_face": "1 Cl and 1 K", "area_angstrom2": 110.0, "film_principal_strains": [0.0279, -0.0209], "angle_as_laid_between_film_shortest_in_plane_bond_and_face_shortest_repeat_degrees": 0.0, "k_mesh": [3, 3, 1], "electron_barrier_with_HSE06_edges_eV": 2.55, "ceramic_HSE06_gap_on_its_mesh_eV": 6.6, "barrier_range_over_the_middle_atoms_eV": 0.64, "barrier_definition": "The bulk's HSE06 conduction edge, lined up on the electrostatic potential at the slab's middle atoms, less the slab's r²SCAN+rVV10 Fermi level. The range is the span of those atoms' line-ups. That span is between single sites of a thin, relaxed slab, and isn't the mean's error. In 173 test designs the innermost atoms alone moved the mean by at most about 0.25 eV.", "bulk_HSE06_and_r2SCAN_edges_seconds_on_16_CPUs": 6, "structure_relaxed_by_PET_MAD": {"cell_angstrom": [[8.818, 6.235, 0.0], [-8.818, 6.235, 0.0], [0.0, 0.0, 26.222]], "elements": ["K", "K", "K", "K", "Cl", "Cl", "Cl", "Cl", "K", "K", "K", "K", "Cl", "Cl", "Cl", "Cl", "K", "K", "K", "K", "Cl", "Cl", "Cl", "Cl", "K", "K", "K", "K", "Cl", "Cl", "Cl", "Cl", "Ni", "Ni", "Ni", "Ni", "Ni", "Ni", "Ni", "Ni", "Ni", "Ni", "Ni", "Ni", "Ni", "Ni", "Ni", "Ni", "Ni", "Ni", "Ni", "Ni", "Ni", "Ni", "Ni", "Ni", "Ni", "Ni", "Ni", "Ni", "Ni", "Ni", "Ni", "Ni", "Ni", "Ni", "Ni", "Ni", "Ni", "Ni", "Ni", "Ni", "Ni", "Ni", "Ni", "Ni", "Ni", "Ni", "Ni", "Ni", "Ni", "Ni", "Ni", "Ni", "Ni", "Ni", "Ni", "Ni", "Ni", "Ni", "Ni", "Ni", "Ni", "Ni", "Ni", "Ni", "Ni", "Ni", "Ni", "Ni", "Ni", "Ni", "Ni", "Ni", "Ni", "Ni", "Ni", "Ni", "Ni", "Ni", "Ni", "Ni", "Ni", "Ni", "Ni", "Ni"], "positions_angstrom": [[-2.206, 9.35, 5.544], [2.203, 3.114, 5.544], [2.203, 9.35, 5.544], [-2.206, 3.114, 5.544], [-2.202, 6.231, 5.5], [-6.611, 6.231, 5.5], [2.207, 6.231, 5.5], [6.616, 6.231, 5.5], [-4.409, 6.235, 7.645], [0.0, 0.0, 7.645], [0.0, 6.235, 7.645], [4.409, 6.235, 7.645], [4.409, 3.118, 7.645], [0.0, 3.118, 7.645], [-0.0, 9.353, 7.645], [-4.409, 3.118, 7.645], [-2.21, 9.364, 9.913], [2.27, 3.128, 9.989], [2.147, 9.363, 9.999], [-2.195, 3.127, 10.035], [-2.21, 6.234, 9.852], [-6.615, 6.246, 9.864], [2.198, 6.246, 9.868], [6.609, 6.257, 9.858], [-4.404, 6.264, 11.983], [-8.823, 6.237, 11.985], [-0.022, 6.256, 11.985], [4.407, 6.24, 11.987], [-4.181, 9.371, 12.351], [0.152, 3.14, 12.284], [-0.236, 9.37, 12.313], [4.305, 9.381, 12.279], [-5.921, 17.77, 14.809], [1.657, 13.585, 14.808], [-0.888, 13.591, 14.832], [-2.133, 15.68, 14.786], [-3.376, 17.772, 14.829], [-4.664, 19.822, 14.851], [2.891, 15.679, 14.765], [0.377, 15.679, 14.59], [-0.887, 17.773, 14.836], [-2.133, 19.83, 14.805], [5.398, 15.684, 14.592], [1.655, 17.775, 14.802], [0.401, 19.826, 14.848], [-0.845, 21.918, 14.578], [6.686, 17.781, 14.782], [4.158, 17.774, 14.859], [2.894, 19.823, 14.812], [-7.156, 15.678, 14.783], [-8.421, 17.771, 14.855], [-3.374, 13.591, 14.826], [-4.643, 15.678, 14.592], [-5.893, 16.278, 16.712], [-7.171, 18.364, 16.776], [-0.886, 12.128, 16.773], [-2.136, 14.222, 16.774], [-3.411, 16.279, 16.722], [-4.655, 18.372, 16.774], [2.896, 14.222, 16.769], [0.385, 14.221, 16.739], [-0.86, 16.278, 16.725], [-2.136, 18.37, 16.776], [-3.392, 20.46, 16.748], [1.624, 16.277, 16.702], [0.386, 18.371, 16.774], [-0.879, 20.459, 16.746], [6.682, 16.257, 16.633], [4.176, 16.276, 16.733], [2.899, 18.364, 16.776], [1.65, 20.458, 16.773], [-8.451, 16.275, 16.732], [5.433, 18.363, 16.773], [-4.654, 14.221, 16.738], [-5.914, 14.846, 18.72], [-7.174, 16.924, 18.72], [-0.876, 10.689, 18.72], [-2.135, 12.768, 18.72], [-3.395, 14.846, 18.72], [-4.655, 16.924, 18.72], [-5.914, 19.003, 18.72], [0.384, 12.768, 18.72], [-0.876, 14.846, 18.72], [-2.135, 16.924, 18.72], [-3.395, 19.003, 18.72], [1.644, 14.846, 18.72], [0.384, 16.924, 18.72], [-0.876, 19.003, 18.72], [-2.135, 21.081, 18.72], [4.163, 14.846, 18.72], [2.904, 16.924, 18.72], [1.644, 19.003, 18.72], [0.384, 21.081, 18.72], [5.423, 16.924, 18.72], [4.163, 19.003, 18.72], [-5.914, 17.617, 20.722], [1.644, 13.46, 20.722], [-0.876, 13.46, 20.722], [-2.135, 15.539, 20.722], [-3.395, 17.617, 20.722], [-4.655, 19.695, 20.722], [2.904, 15.539, 20.722], [0.384, 15.539, 20.722], [-0.876, 17.617, 20.722], [-2.135, 19.695, 20.722], [5.423, 15.539, 20.722], [1.644, 17.617, 20.722], [0.384, 19.695, 20.722], [-0.876, 21.774, 20.722], [6.683, 17.617, 20.722], [4.163, 17.617, 20.722], [2.904, 19.695, 20.722], [-7.174, 15.539, 20.722], [-8.434, 17.617, 20.722], [-3.395, 13.46, 20.722], [-4.655, 15.539, 20.722]]}, "structure_relaxed_by_DFT": {"cell_angstrom": [[8.818, 6.235, 0.0], [-8.818, 6.235, 0.0], [0.0, 0.0, 26.222]], "elements": ["K", "K", "K", "K", "Cl", "Cl", "Cl", "Cl", "K", "K", "K", "K", "Cl", "Cl", "Cl", "Cl", "K", "K", "K", "K", "Cl", "Cl", "Cl", "Cl", "K", "K", "K", "K", "Cl", "Cl", "Cl", "Cl", "Ni", "Ni", "Ni", "Ni", "Ni", "Ni", "Ni", "Ni", "Ni", "Ni", "Ni", "Ni", "Ni", "Ni", "Ni", "Ni", "Ni", "Ni", "Ni", "Ni", "Ni", "Ni", "Ni", "Ni", "Ni", "Ni", "Ni", "Ni", "Ni", "Ni", "Ni", "Ni", "Ni", "Ni", "Ni", "Ni", "Ni", "Ni", "Ni", "Ni", "Ni", "Ni", "Ni", "Ni", "Ni", "Ni", "Ni", "Ni", "Ni", "Ni", "Ni", "Ni", "Ni", "Ni", "Ni", "Ni", "Ni", "Ni", "Ni", "Ni", "Ni", "Ni", "Ni", "Ni", "Ni", "Ni", "Ni", "Ni", "Ni", "Ni", "Ni", "Ni", "Ni", "Ni", "Ni", "Ni", "Ni", "Ni", "Ni", "Ni", "Ni", "Ni", "Ni", "Ni"], "positions_angstrom": [[-2.206, 9.35, 5.544], [2.203, 3.114, 5.544], [2.203, 9.35, 5.544], [-2.206, 3.114, 5.544], [-2.202, 6.231, 5.5], [-6.611, 6.231, 5.5], [2.207, 6.231, 5.5], [6.616, 6.231, 5.5], [-4.409, 6.235, 7.645], [0.0, 0.0, 7.645], [0.0, 6.235, 7.645], [4.409, 6.235, 7.645], [4.409, 3.118, 7.645], [0.0, 3.118, 7.645], [0.0, 9.353, 7.645], [-4.409, 3.118, 7.645], [-2.21, 9.358, 9.872], [2.267, 3.123, 9.97], [2.148, 9.358, 9.972], [-2.199, 3.122, 9.95], [-2.207, 6.234, 9.829], [-6.616, 6.241, 9.847], [2.204, 6.24, 9.848], [6.61, 6.246, 9.828], [-4.402, 6.239, 11.905], [-8.838, 6.244, 11.907], [-0.015, 6.237, 11.908], [4.42, 6.252, 11.909], [-4.212, 9.365, 12.253], [0.094, 3.127, 12.172], [-0.198, 9.363, 12.226], [4.35, 9.367, 12.166], [-5.92, 17.72, 14.809], [1.659, 13.54, 14.804], [-0.894, 13.544, 14.824], [-2.134, 15.625, 14.8], [-3.379, 17.723, 14.825], [-4.665, 19.777, 14.836], [2.892, 15.628, 14.76], [0.372, 15.624, 14.595], [-0.886, 17.724, 14.83], [-2.134, 19.771, 14.8], [5.401, 15.626, 14.627], [1.653, 17.721, 14.804], [0.403, 19.778, 14.834], [-0.849, 21.86, 14.611], [6.684, 17.722, 14.794], [4.156, 17.733, 14.844], [2.889, 19.777, 14.807], [-7.157, 15.628, 14.774], [-8.419, 17.73, 14.841], [-3.371, 13.544, 14.819], [-4.643, 15.624, 14.595], [-5.9, 16.278, 16.724], [-7.172, 18.365, 16.786], [-0.877, 12.126, 16.783], [-2.133, 14.217, 16.784], [-3.407, 16.282, 16.741], [-4.652, 18.369, 16.781], [2.904, 14.22, 16.774], [0.387, 14.22, 16.738], [-0.858, 16.282, 16.744], [-2.133, 18.369, 16.788], [-3.387, 20.46, 16.75], [1.637, 16.276, 16.716], [0.387, 18.368, 16.782], [-0.878, 20.46, 16.746], [6.685, 16.271, 16.684], [4.175, 16.283, 16.751], [2.906, 18.365, 16.786], [1.648, 20.455, 16.778], [-8.443, 16.283, 16.749], [5.43, 18.362, 16.783], [-4.652, 14.22, 16.736], [-5.912, 14.871, 18.748], [-7.172, 16.949, 18.748], [-0.873, 10.714, 18.748], [-2.133, 12.792, 18.748], [-3.393, 14.871, 18.748], [-4.652, 16.949, 18.748], [-5.912, 19.028, 18.748], [0.386, 12.792, 18.748], [-0.873, 14.871, 18.748], [-2.133, 16.949, 18.748], [-3.393, 19.028, 18.748], [1.646, 14.871, 18.748], [0.386, 16.949, 18.748], [-0.873, 19.028, 18.748], [-2.133, 21.106, 18.748], [4.166, 14.871, 18.748], [2.906, 16.949, 18.748], [1.646, 19.028, 18.748], [0.386, 21.106, 18.748], [5.425, 16.949, 18.748], [4.166, 19.028, 18.748], [-5.912, 17.642, 20.749], [1.646, 13.485, 20.749], [-0.873, 13.485, 20.749], [-2.133, 15.564, 20.749], [-3.393, 17.642, 20.749], [-4.652, 19.72, 20.749], [2.906, 15.564, 20.749], [0.386, 15.564, 20.749], [-0.873, 17.642, 20.749], [-2.133, 19.72, 20.749], [5.425, 15.564, 20.749], [1.646, 17.642, 20.749], [0.386, 19.72, 20.749], [-0.873, 21.799, 20.749], [6.685, 17.642, 20.749], [4.166, 17.642, 20.749], [2.906, 19.72, 20.749], [-7.172, 15.564, 20.749], [-8.431, 17.642, 20.749], [-3.393, 13.485, 20.749], [-4.652, 15.564, 20.749]]}, "notes_on_the_results": {"warnings": ["The ceramic's top, from which the height is taken, is at its highest Cl, and 0.22 Å above the bare face's. Of the atoms in its outer 1 Å, 4 of 4 Cl have risen by 0.13 to 0.22 Å. The rest have kept their heights within 0.1 Å."]}, "run_times": ["search of a film's placings with PET-MAD (116 atoms): 71 s on 16 vCPUs (AMD EPYC).", "r²SCAN+rVV10 relaxation of a slab (116 atoms): 444 s on 60 vCPUs (AMD EPYC).", "r²SCAN+rVV10 relaxation of a slab, 4 runs (32 to 84 atoms): 23 to 657 s each on 16 vCPUs (AMD EPYC).", "r²SCAN+rVV10 levels of a slab (116 atoms): 496 s on 60 vCPUs (AMD EPYC)."]}